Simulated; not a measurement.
{"material": "amorphous SrTiO₃", "defect": "O vacancy", "method": "These results are calculated by density functional theory, in the hybrid HSE06 unless a key names another functional. The film is modelled by 6 periodic cells, with no surface, which were chosen from 8 for a low energy and a wide gap. First the learned potential PET-MAD-S 1.6 quenched them from the melt at about 60 K/ps, with springs to keep hot anions from pairing. r²SCAN then aged each by keeping whichever of over 100 local disturbances lowered it, and r²SCAN+rVV10 relaxed it to zero stress. Plain r²SCAN then relaxed its atoms once more. Each site is a random O atom of a cell. The film only relaxes about the defect, and isn't melted or annealed with it. The search can move the defect by a bond or more, and to another place at each charge. Our plane-wave PAW DFT code relaxed each charge at fixed volume and spin, first in r²SCAN (500 eV) from distorted starts and from the neighbouring charges' structures, and then in HSE06 (450 eV) from the best of those, at Γ. Spin–orbit coupling and zero-point motion are left out. Charged cells have Kumagai and Oba's correction, and vertical levels that of Gake et al., both in our own code, with the film's dielectric constants from perturbation theory in r²SCAN, at Γ in one to three of its cells. A carrier that is trapped away from the defect gets a point charge of its own, even in a neutral cell. Where such a neutral has one pair and no spin, the defect's point charge is shifted by the dipole of the ions' moves. With a distant carrier the correction is rough, and can be off by more than the error stated below.", "known_error": "In our tests, mostly on vacancies, H and main-group guests in oxides and nitrides, a site's thermodynamic level in HSE06 moved by 0.05 eV in VASP at the same structures (root mean square), by 0.2 in a cell four times as large, and by 0.2 with 60% more starts, which moved a mean of six sites by 0.1. Most hardly moved, and a few by 1 eV or more. Those starts moved HSE06's vertical levels by 0.4 eV, and formation energies in both HSE06 and r²SCAN by 0.2, apart from two sites in Si₃N₄. Where we compared them, HSE06's gaps of such cells lay from about 1.5 eV under measured ones (SiO₂ and AlN) to about 1 over (Nb₂O₅), so whether a level near an edge is in a real film's gap isn't settled.", "check_against_measurements": "In HSE06, eleven vertical levels in amorphous oxides were 0.9 eV from measured absorption, photoemission and detrapping energies (root mean square), which misses our bar of 0.6, though an absorption also has the attraction that these leave out. The error in a change was 1.2 eV, against 2.1 for predicting none. HSE06's thermodynamic levels in two silicate glasses failed against redox potentials in melts: under 80% of pairs were in order, and changes were worse than predicting none. A melt compensates each charge and these cells don't, and the errors follow the defect's charge, by about 1 eV for each unit.", "definitions": "A level is the Fermi level at which two relaxed charges are equal in energy, whatever barrier lies between them. A vertical level keeps the atoms of its first charge, and has no attraction between electron and hole. Each method's edges are its own highest filled and lowest empty levels of the same cell with nothing added. They can be tail states, and they and the film's own traps can lie on the miscoordinated atoms that a fast quench leaves. U is the level at which a charge gains an electron less that at which it loses one. It is given only at sites where every carrier is on or beside the defect, so its mean needn't be the difference of the mean levels. A carrier counts as spread if under about half of it lies in a sphere of 15 atoms' volume. So small a cell can't hold a shallow, hydrogen-like state. A state with no unpaired electron is spin-restricted. Each method has its own state of each charge, which is the lowest that it found before any correction, except that one with a spread carrier has to be 0.7 eV lower to count, and one with a carrier trapped elsewhere 0.5 eV. Charges that weren't tried can be lower, as the film itself can trap further carriers. A bond is any contact within 0.45 Å of the covalent radii's sum that no third atom bridges at over 80°. But two cations, or two anions, that have two N or O neighbours in common count as bonded only if they share a filled orbital near the gap. Formation energies have the Fermi level at the method's own valence edge, and exchange atoms with O₂ molecules. They leave out what the glass itself gained, where undoing the defect shows a gain. That as first relaxed is of the vacancy where it was made, with no search. An atom's spin or share is that in its Voronoi cell. Where a state lists contacts between the film's cations, two that have an N or O neighbour in common appear only if they share a filled orbital near the gap. A real bond can be missing from that list.", "charges_tried": ["+2", "+1", "0", "−1", "−2"], "site": "3 of 6", "place_angstrom": [4.2, 2.72, 5.02], "bonds_of_the_O_that_was_there_in_r2scan": "Ti at 1.82, Ti at 2.04, Sr at 2.52, Sr at 2.58 Å", "the_host_cells_atoms_by_number_of_bonds_in_r2scan": {"O": {"3": 5, "4": 50, "5": 7, "6": 1}, "Sr": {"6": 7, "7": 8, "8": 5, "9": 1}, "Ti": {"4": 3, "5": 11, "6": 7}}, "structure_before_relaxing_made_from_the_r2scan_host": {"lattice_angstrom": [[11.276, 0.061, 0.362], [0.058, 11.04, -0.125], [0.376, -0.13, 12.025]], "positions_angstrom": {"O1": [2.14, 9.88, 2.9], "O2": [3.63, 4.56, 11.23], "O3": [3.22, 4.97, 8.41], "O4": [2.1, 11.0, 0.43], "O5": [11.29, 9.67, 11.74], "O6": [5.73, 1.64, 10.66], "O7": [7.1, 1.14, 0.83], "O8": [6.98, 6.11, 3.68], "O9": [2.59, 9.4, 5.46], "O10": [4.28, 10.55, 9.58], "O11": [4.63, 5.08, 3.17], "O12": [5.54, 3.71, 0.81], "O13": [1.53, 6.75, 10.02], "O14": [5.35, 9.68, 12.7], "O15": [8.97, 7.04, 8.96], "O16": [0.37, 9.31, 8.55], "O17": [8.07, 4.92, 1.52], "O18": [10.39, 0.98, 8.86], "O19": [9.94, 7.05, 2.75], "O20": [-0.15, 11.78, 5.2], "O21": [0.63, 2.52, 0.6], "O22": [6.67, 8.73, 8.62], "O23": [0.37, 2.01, 3.26], "O24": [2.42, 8.28, 0.55], "O25": [10.29, 5.78, 11.93], "O26": [6.93, 2.51, 6.36], "O27": [7.71, 4.92, 7.4], "O28": [10.54, 0.25, 1.98], "O29": [6.43, 3.23, 3.22], "O30": [10.13, 1.13, 11.49], "O31": [0.64, 5.27, 1.4], "O32": [10.93, 3.56, 9.68], "O33": [10.04, 6.41, 5.45], "O34": [6.11, 11.62, 7.82], "O35": [1.06, 6.45, 7.1], "O36": [7.2, 9.19, 2.48], "O37": [3.29, 2.39, 9.82], "O38": [5.06, 2.98, 8.04], "O39": [6.09, 7.84, 5.69], "O40": [0.86, 4.46, 4.18], "O41": [3.58, 0.94, 7.33], "O42": [8.44, 3.21, 11.34], "O43": [5.76, 6.49, 1.13], "O44": [10.09, 4.33, 3.09], "O45": [8.73, 1.11, 3.95], "O46": [5.36, 5.22, 5.94], "O47": [4.18, 8.35, 2.67], "O48": [6.08, 4.64, 9.6], "O49": [1.18, 0.4, 10.26], "O50": [10.3, 9.67, 4.11], "O51": [8.26, 2.51, 8.84], "O52": [4.23, 1.44, 2.59], "O53": [9.02, 9.31, 6.89], "O54": [5.28, 0.24, 5.3], "O55": [1.52, 2.73, 6.12], "O56": [1.11, 7.37, 3.73], "O57": [2.7, 3.57, 2.29], "O58": [9.91, 3.28, 6.23], "O59": [3.58, 7.83, 8.31], "O60": [3.52, 6.88, 4.87], "O61": [9.04, 9.82, 9.95], "O62": [7.53, 8.25, 11.92], "Sr63": [7.97, 4.18, 5.0], "Sr64": [3.69, 2.02, 12.33], "Sr65": [10.15, 5.21, 7.72], "Sr66": [8.67, 10.24, 0.58], "Sr67": [9.08, 2.47, 1.73], "Sr68": [6.44, 10.2, 10.55], "Sr69": [2.88, 4.71, 5.82], "Sr70": [5.87, 6.55, 7.92], "Sr71": [1.45, 1.84, 8.29], "Sr72": [8.78, 0.91, 6.92], "Sr73": [6.44, 11.49, 3.05], "Sr74": [0.22, 8.78, 1.76], "Sr75": [10.63, 7.65, 10.56], "Sr76": [1.16, 4.5, 11.0], "Sr77": [7.72, 5.71, 11.25], "Sr78": [2.66, 0.68, 4.68], "Sr79": [0.17, 8.72, 6.07], "Sr80": [8.3, 8.18, 4.55], "Sr81": [3.26, 5.99, 1.32], "Sr82": [2.47, 9.2, 10.27], "Sr83": [4.75, 9.56, 6.96], "Ti84": [6.33, 5.07, 2.27], "Ti85": [11.11, 6.03, 4.12], "Ti86": [11.38, 2.72, 5.44], "Ti87": [0.38, 0.63, 0.08], "Ti88": [5.36, 6.47, 4.74], "Ti89": [2.29, 6.6, 8.41], "Ti90": [4.55, 3.09, 3.28], "Ti91": [6.87, 2.4, 11.86], "Ti92": [0.91, 3.57, 2.28], "Ti93": [6.06, 8.39, 1.34], "Ti94": [9.81, 5.61, 1.68], "Ti95": [2.75, 8.32, 4.05], "Ti96": [10.36, 0.39, 3.93], "Ti97": [4.26, 4.02, 9.63], "Ti98": [9.67, 2.36, 10.08], "Ti99": [4.56, 1.1, 8.98], "Ti100": [6.92, 3.5, 8.09], "Ti101": [8.45, 8.73, 8.5], "Ti102": [3.23, 9.59, 1.41], "Ti103": [5.26, 1.64, 6.4], "Ti104": [10.87, 10.64, 9.9]}}, "gap_in_hse06_ev": 4.63, "gap_in_r2scan_ev": 3.29, "levels": [{"charges": "+2/+1", "above_valence_edge_in_hse06_ev": 3.58, "below_conduction_edge_in_hse06_ev": 1.05, "above_valence_edge_in_r2scan_ev": 2.86}, {"charges": "+1/0", "above_valence_edge_in_hse06_ev": null, "below_conduction_edge_in_hse06_ev": null, "above_valence_edge_in_r2scan_ev": 3.06, "notes_on_hse06": ["Here there is no value, as our model of point charges can't reliably place the carriers of charge 0."]}, {"charges": "0/−1", "above_valence_edge_in_hse06_ev": null, "below_conduction_edge_in_hse06_ev": null, "notes_on_hse06": ["Here there is no value, as our model of point charges can't reliably place the carriers of charge 0."]}, {"charges": "−1/−2", "above_valence_edge_in_hse06_ev": 4.19, "below_conduction_edge_in_hse06_ev": 0.44, "notes_on_hse06": ["Here a carrier lies mainly on the film's atoms beyond the defect's first neighbours at charge −1 and −2, in a trap that the film has anyway or that the defect made, or the defect has moved."]}, {"charges": "+1/−1", "above_valence_edge_in_hse06_ev": 3.83, "below_conduction_edge_in_hse06_ev": 0.8, "notes_on_hse06": ["Here a carrier lies mainly on the film's atoms beyond the defect's first neighbours at charge −1, in a trap that the film has anyway or that the defect made, or the defect has moved."]}], "vertical_levels": [{"from_charge": "+1", "to_charge": "+2", "above_valence_edge_in_hse06_ev": 2.34, "below_conduction_edge_in_hse06_ev": 2.29}], "neutral_formation_energy_as_first_relaxed_in_hse06_ev": 6.1, "neutral_formation_energy_as_first_relaxed_in_r2scan_ev": 6.23, "states_in_hse06": [{"charge": "+2", "unpaired_electrons": 0, "lowest_of_the_charges_tried_at_fermi_levels": "unknown, as one charge has no reliable energy", "formation_energy_in_hse06_ev": -2.94, "formation_energy_in_r2scan_ev": -1.07, "correction_included_in_hse06_ev": 0.33, "O_atoms_that_moved_over_1.2_angstrom_and_may_have_moved_the_defect": 2, "unpaired_electrons_tried_in_either_method": [0], "starts": {"HSE06": 2, "r²SCAN": 23}, "largest_force_ev_per_angstrom": 0.041, "relaxed_positions_of_atoms_that_moved_over_0.15_angstrom": {"O15": [8.9, 7.14, 8.86], "O22": [6.72, 8.99, 8.48], "O26": [6.86, 2.45, 6.5], "O34": [5.24, 13.72, 8.15], "O37": [3.14, 2.38, 9.91], "O38": [4.15, 2.75, 5.03], "O51": [8.18, 2.34, 8.88], "O54": [5.42, 0.33, 5.53], "Sr69": [2.8, 4.81, 5.73], "Sr70": [6.12, 6.63, 7.95], "Sr71": [1.32, 1.91, 8.26], "Sr72": [8.93, 0.96, 6.85], "Sr78": [2.55, 0.68, 4.54], "Sr83": [4.62, 9.51, 6.93], "Ti99": [4.32, 1.21, 9.2], "Ti101": [8.48, 8.87, 8.45], "Ti103": [5.08, 1.84, 6.35]}}, {"charge": "+1", "unpaired_electrons": 1, "carriers": "on or beside the defect", "lowest_of_the_charges_tried_at_fermi_levels": "unknown, as one charge has no reliable energy", "formation_energy_in_hse06_ev": 0.64, "formation_energy_in_r2scan_ev": 1.79, "correction_included_in_hse06_ev": 0.06, "O_atoms_that_moved_over_1.2_angstrom_and_may_have_moved_the_defect": 2, "atoms_with_most_spin": [{"atom": "Ti99", "spin": 0.78, "from_where_the_vacancy_was_made_angstrom": 4.4, "bonds": "O at 1.80, O at 1.92, O at 1.96, O at 2.06, O at 2.17 Å"}], "unpaired_electrons_tried_in_either_method": [1], "starts": {"HSE06": 2, "r²SCAN": 50}, "largest_force_ev_per_angstrom": 0.041, "relaxed_positions_of_atoms_that_moved_over_0.15_angstrom": {"O2": [3.65, 4.77, 11.19], "O3": [3.07, 4.82, 8.42], "O6": [5.65, 1.56, 10.81], "O10": [4.35, 10.43, 9.44], "O12": [5.47, 3.64, 0.94], "O22": [6.73, 8.94, 8.48], "O26": [6.88, 2.39, 6.52], "O27": [7.76, 4.79, 7.48], "O34": [5.14, 13.83, 8.04], "O37": [3.21, 2.5, 9.99], "O38": [4.14, 2.75, 5.0], "O51": [8.16, 2.31, 8.91], "O54": [5.41, 0.31, 5.49], "O59": [3.64, 7.69, 8.32], "Sr70": [6.1, 6.6, 7.95], "Sr71": [1.41, 1.98, 8.34], "Sr72": [8.94, 0.96, 6.88], "Ti99": [4.33, 1.14, 9.13], "Ti103": [5.08, 1.83, 6.34]}}, {"charge": "0", "unpaired_electrons": 2, "carriers": "bound, but perhaps away from the defect", "lowest_of_the_charges_tried_at_fermi_levels": "unknown, as one charge has no reliable energy", "formation_energy_in_r2scan_ev": 4.85, "O_atoms_that_moved_over_1.2_angstrom_and_may_have_moved_the_defect": 2, "atoms_with_most_spin": [{"atom": "Ti90", "spin": 0.84, "from_where_the_vacancy_was_made_angstrom": 2.1, "bonds": "O at 1.85, O at 2.05, O at 2.06, O at 2.10, O at 2.15, O at 2.25 Å"}, {"atom": "Ti99", "spin": 0.79, "from_where_the_vacancy_was_made_angstrom": 4.4, "bonds": "O at 1.80, O at 1.91, O at 1.97, O at 2.05, O at 2.18 Å"}], "other_minima": [{"uncorrected_energy_over_this_in_hse06_ev": -0.1, "unpaired_electrons": 2, "carriers": "some trapped elsewhere in the film"}, {"uncorrected_energy_over_this_in_hse06_ev": 0.34, "unpaired_electrons": 2, "carriers": "some trapped elsewhere in the film"}, {"uncorrected_energy_over_this_in_hse06_ev": 0.4, "unpaired_electrons": 2}, {"uncorrected_energy_over_this_in_hse06_ev": 0.62, "unpaired_electrons": 0}, {"uncorrected_energy_over_this_in_hse06_ev": 1.58, "unpaired_electrons": 0}], "unpaired_electrons_tried_in_either_method": [0, 2], "starts": {"HSE06": 8, "r²SCAN": 46}, "largest_force_ev_per_angstrom": 0.021, "relaxed_positions_of_atoms_that_moved_over_0.15_angstrom": {"O2": [3.63, 4.8, 11.17], "O3": [3.06, 4.8, 8.38], "O6": [5.62, 1.54, 10.83], "O8": [7.07, 6.1, 3.81], "O10": [4.34, 10.42, 9.46], "O12": [5.37, 3.55, 0.99], "O15": [8.94, 7.16, 8.84], "O22": [6.72, 8.94, 8.49], "O26": [6.91, 2.45, 6.55], "O27": [7.79, 4.8, 7.58], "O29": [6.66, 3.33, 3.21], "O32": [10.78, 3.6, 9.75], "O34": [5.14, 13.82, 8.07], "O37": [3.19, 2.51, 9.99], "O38": [4.25, 2.68, 5.04], "O42": [8.28, 3.15, 11.39], "O51": [8.12, 2.27, 8.95], "O53": [9.09, 9.45, 6.86], "O54": [5.52, 0.26, 5.57], "O59": [3.66, 7.68, 8.31], "Sr63": [7.95, 4.16, 5.17], "Sr67": [8.95, 2.52, 1.86], "Sr69": [2.91, 4.69, 5.67], "Sr70": [6.11, 6.6, 7.96], "Sr71": [1.39, 1.99, 8.34], "Sr72": [8.92, 0.97, 6.88], "Sr73": [6.44, 11.44, 3.2], "Ti84": [6.45, 5.06, 2.45], "Ti90": [4.59, 3.06, 3.04], "Ti91": [6.75, 2.31, 11.99], "Ti99": [4.3, 1.13, 9.13], "Ti100": [6.92, 3.41, 8.23], "Ti101": [8.49, 8.87, 8.44], "Ti103": [5.11, 1.81, 6.35]}}, {"charge": "−1", "unpaired_electrons": 1, "carriers": "some trapped elsewhere in the film", "lowest_of_the_charges_tried_at_fermi_levels": "unknown, as one charge has no reliable energy", "formation_energy_in_hse06_ev": 8.3, "correction_included_in_hse06_ev": 0.18, "O_atoms_that_moved_over_1.2_angstrom_and_may_have_moved_the_defect": 2, "atoms_with_most_spin": [{"atom": "Ti87", "spin": 0.86, "from_where_the_vacancy_was_made_angstrom": 6.7, "bonds": "O at 1.94, O at 1.98, O at 2.08, O at 2.12, O at 2.15, O at 2.23 Å"}, {"atom": "Ti99", "spin": 0.8, "from_where_the_vacancy_was_made_angstrom": 4.4, "bonds": "O at 1.80, O at 1.93, O at 1.97, O at 2.05, O at 2.18 Å"}, {"atom": "Ti85", "spin": -0.78, "from_where_the_vacancy_was_made_angstrom": 5.6, "bonds": "O at 1.80, O at 1.99, O at 2.06, O at 2.18, O at 2.18, O at 2.41 Å"}], "other_minima": [{"uncorrected_energy_over_this_in_hse06_ev": 0.0, "unpaired_electrons": 3}, {"uncorrected_energy_over_this_in_hse06_ev": 0.13, "unpaired_electrons": 1}, {"uncorrected_energy_over_this_in_hse06_ev": 0.2, "unpaired_electrons": 3}, {"uncorrected_energy_over_this_in_hse06_ev": 0.2, "unpaired_electrons": 1}], "unpaired_electrons_tried_in_either_method": [1, 3], "starts": {"HSE06": 8, "r²SCAN": 68}, "largest_force_ev_per_angstrom": 0.021, "relaxed_positions_of_atoms_that_moved_over_0.15_angstrom": {"O2": [3.63, 4.81, 11.18], "O3": [3.06, 4.8, 8.41], "O4": [2.27, 10.92, 0.35], "O6": [5.64, 1.52, 10.83], "O10": [4.36, 10.41, 9.42], "O12": [5.46, 3.63, 0.95], "O15": [8.9, 7.15, 8.81], "O19": [9.85, 7.17, 2.63], "O22": [6.73, 8.96, 8.46], "O26": [6.87, 2.41, 6.49], "O27": [7.78, 4.78, 7.48], "O34": [5.15, 13.8, 8.05], "O37": [3.21, 2.5, 10.01], "O38": [4.13, 2.75, 5.01], "O42": [8.3, 3.14, 11.34], "O51": [8.14, 2.29, 8.89], "O53": [9.09, 9.47, 6.84], "O54": [5.42, 0.31, 5.5], "O56": [1.26, 7.39, 3.67], "O59": [3.64, 7.67, 8.35], "O60": [3.64, 7.01, 4.97], "Sr64": [3.6, 1.96, 12.43], "Sr69": [2.8, 4.83, 5.71], "Sr70": [6.15, 6.6, 7.96], "Sr71": [1.39, 1.99, 8.35], "Sr72": [8.97, 0.98, 6.84], "Sr77": [7.66, 5.62, 11.37], "Sr83": [4.6, 9.48, 6.93], "Ti91": [6.79, 2.31, 11.98], "Ti99": [4.32, 1.12, 9.14], "Ti101": [8.49, 8.88, 8.42], "Ti103": [5.07, 1.83, 6.34]}}, {"charge": "−2", "unpaired_electrons": 2, "carriers": "some trapped elsewhere in the film", "lowest_of_the_charges_tried_at_fermi_levels": "unknown, as one charge has no reliable energy", "formation_energy_in_hse06_ev": 12.48, "formation_energy_in_r2scan_ev": 11.6, "correction_included_in_hse06_ev": 0.43, "O_atoms_that_moved_over_1.2_angstrom_and_may_have_moved_the_defect": 2, "atoms_with_most_spin": [{"atom": "Ti87", "spin": 0.86, "from_where_the_vacancy_was_made_angstrom": 6.7, "bonds": "O at 1.95, O at 1.97, O at 2.09, O at 2.10, O at 2.15, O at 2.23 Å"}, {"atom": "Ti90", "spin": -0.85, "from_where_the_vacancy_was_made_angstrom": 2.1, "bonds": "O at 1.84, O at 2.06, O at 2.07, O at 2.09, O at 2.14, O at 2.25 Å"}, {"atom": "Ti99", "spin": 0.8, "from_where_the_vacancy_was_made_angstrom": 4.4, "bonds": "O at 1.80, O at 1.91, O at 1.98, O at 2.06, O at 2.18 Å"}, {"atom": "Ti85", "spin": 0.79, "from_where_the_vacancy_was_made_angstrom": 5.6, "bonds": "O at 1.80, O at 1.99, O at 2.06, O at 2.17, O at 2.19, O at 2.45 Å"}], "other_minima": [{"uncorrected_energy_over_this_in_hse06_ev": 0.01, "unpaired_electrons": 4}, {"uncorrected_energy_over_this_in_hse06_ev": 0.05, "unpaired_electrons": 2}, {"uncorrected_energy_over_this_in_hse06_ev": 0.05, "unpaired_electrons": 4}, {"uncorrected_energy_over_this_in_hse06_ev": 0.35, "unpaired_electrons": 4}, {"uncorrected_energy_over_this_in_hse06_ev": 0.53, "unpaired_electrons": 4}, {"uncorrected_energy_over_this_in_hse06_ev": 1.15, "unpaired_electrons": 0}], "unpaired_electrons_tried_in_either_method": [0, 2, 4], "starts": {"HSE06": 8, "r²SCAN": 76}, "largest_force_ev_per_angstrom": 0.03, "relaxed_positions_of_atoms_that_moved_over_0.15_angstrom": {"O2": [3.62, 4.82, 11.16], "O3": [3.06, 4.79, 8.37], "O4": [2.24, 10.89, 0.35], "O6": [5.61, 1.5, 10.83], "O10": [4.35, 10.39, 9.43], "O12": [5.37, 3.54, 0.99], "O13": [1.43, 6.72, 9.89], "O14": [5.34, 9.54, 12.62], "O15": [8.92, 7.16, 8.79], "O19": [9.86, 7.18, 2.62], "O22": [6.73, 8.95, 8.46], "O26": [6.9, 2.46, 6.52], "O27": [7.81, 4.79, 7.57], "O29": [6.64, 3.33, 3.23], "O32": [10.79, 3.58, 9.75], "O34": [5.15, 13.79, 8.07], "O37": [3.19, 2.5, 10.0], "O38": [4.24, 2.67, 5.04], "O42": [8.25, 3.12, 11.36], "O51": [8.11, 2.26, 8.92], "O53": [9.09, 9.48, 6.83], "O54": [5.53, 0.26, 5.58], "O56": [1.26, 7.38, 3.68], "O59": [3.66, 7.66, 8.33], "O60": [3.65, 6.99, 4.98], "Sr64": [3.55, 1.93, 12.43], "Sr65": [10.2, 5.32, 7.63], "Sr69": [2.9, 4.73, 5.62], "Sr70": [6.15, 6.6, 7.96], "Sr71": [1.38, 1.99, 8.34], "Sr72": [8.95, 1.0, 6.84], "Sr73": [6.46, 11.47, 3.21], "Sr83": [4.61, 9.48, 6.92], "Ti84": [6.44, 5.06, 2.45], "Ti90": [4.58, 3.07, 3.04], "Ti91": [6.74, 2.28, 12.0], "Ti99": [4.3, 1.1, 9.14], "Ti100": [6.92, 3.4, 8.2], "Ti101": [8.5, 8.89, 8.41], "Ti103": [5.11, 1.81, 6.35]}}]}